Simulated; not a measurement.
{"formula": "Nd6Pd13Zn4", "space_group": "Im-3m", "property": "orbital make-up of the electronic states", "method": {"name": "r²SCAN, with Löwdin's projections of the states", "program": "our DFT code", "known_error": "In our tests on 61 crystals, our DFT code and VASP agreed within 0.05 eV on a centre and 1 point on a share nine times in ten, but another choice of orbitals often changes a share by 10 to 60% of itself, and typically moves a centre by 0.1 eV, or by 0.3 for an early metal's d and 0.7 for a metal's p."}, "notes": ["Our DFT code projects the states on free atoms' orbitals, made orthogonal by Löwdin's method, and our own script averages over energy, so counts and shares are approximate.", "A shell's centre is the mean energy of the middle 80% of its filled states, over all its element's atoms, and its marks are the means around their 10% and 90% points. Its count includes its share of the bonds, so a formally empty shell has one too.", "In our tests against measurement (in arXiv:1505.05245 and arXiv:2007.11150), r²SCAN put the d states of Zn and Cd 1.6 to 3.2 eV too high.", "Energies are from the Fermi level, and states are counted down to −12 eV, or −17 for Nd 5d and Zn 3d. A shell may have gaps between its marks, so its centre is a mean and needn't be a level. Weight in a distant band can pull a mark far out, and the centre too.", "Densities of states are of both spins, and are converged to about 5%, except beside narrow peaks and in dips. Those at the Fermi level are averaged over about 0.1 eV, so beside a steep edge they take in its tail.", "The rest of the states lies in shells that aren't named, such as most elements' outer s, or in no orbital, as between the atoms. Most metals' empty p shells aren't projected on, so their neighbours' counts and shares take in part of that weight.", "The d shell of Nd is wide enough to take in part of the neighbours' states, so its weight in the filled states and at the Fermi level can be too high.", "The remaining notes are on the crystal's structure and ground state.", "Nd is calculated as trivalent, with its 4f electrons held in the core, so their moment and levels are left out. Its PAW file is pslibrary's, regenerated with an added f projector that was set by agreement with VASP."], "values": {"filled_shells": {"Nd 5d": {"electrons_per_atom": 2.1, "centre_eV": -2.61, "lower_mark_eV": -4.9, "upper_mark_eV": -0.4}, "Pd 4d": {"electrons_per_atom": 9.4, "centre_eV": -3.12, "lower_mark_eV": -4.4, "upper_mark_eV": -1.7}, "Zn 3d": {"electrons_per_atom": 10.0, "centre_eV": -7.28, "lower_mark_eV": -7.4, "upper_mark_eV": -6.9}}, "states_at_the_fermi_level_per_eV_per_atom": 0.33, "mean_states_per_eV_per_atom_in_ranges_from_the_fermi_level": {"−1.5 to 0 eV": 0.41, "−0.3 to 0 eV": 0.38, "0 to 0.3 eV": 0.32, "0 to 1.5 eV": 0.6}, "shares_at_the_fermi_level_percent": {"Nd 5d": 47, "Pd 4d": 17, "the rest": 36}, "states_at_the_fermi_level_per_eV_per_atom_of_its_element": {"Nd 5d": 0.59, "Pd 4d": 0.098, "Zn 3d": 0.006}}, "structure": {"cell": {"a": 9.61}, "sites": [["Nd", "12e", 0.3027, 0, 0], ["Pd", "2a", 0, 0, 0], ["Pd", "24h", 0, 0.3295, 0.3295], ["Zn", "8c", 0.25, 0.25, 0.25]], "relaxed_in": "r²SCAN", "starting_structure": "a calculated one from the Materials Project"}, "ground_state": {"method": "r²SCAN", "program": "our DFT code", "energy_above_hull_meV_per_atom": 0, "magnetic_order_without_4f_moments": "none"}, "notes_on_the_results": {"notes": ["Within 1.5 eV of the Fermi level the density of states, per eV and atom and averaged over about 0.1 eV, is highest (1.31) at +1.15 eV. It stays above half of that from +0.93 to +1.33 eV. Within 1.5 eV of the Fermi level it is lowest (0.27) at −0.70 eV."]}, "run_times": {"this_property": ["Our DFT code, r²SCAN single point with density of states (23 atoms, 6×6×6 k-mesh, 10×10×10 k-mesh for the density of states): 55 s on 16 vCPUs (AMD EPYC)."]}}